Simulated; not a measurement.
{"formula": "Zn2SiO4", "space_group": "R-3", "property": "relaxed structure and ground state", "method": {"name": "r²SCAN+D3", "program": "dft", "in_general": "The crystal is relaxed with density functional theory in a plane-wave PAW code, using r²SCAN+D3, with spin. That is r²SCAN, a meta-GGA functional, with the D3(BJ) correction for dispersion forces. DFT starts from a learned potential's guess (PET-MAD or PET-OMat) where that lies near the starting structure, and from the starting structure too where the guess goes far. A few collinear magnetic orders are tried wherever a moment survives, and the relaxation keeps the starting symmetry unless such an order lowers it. All this is at 0 K, for perfectly ordered crystals, without zero-point energy, spin–orbit coupling or a Hubbard U. D3 adds an attraction between pairs of atoms, whose strength goes by their elements and their numbers of neighbours. It is used with Becke–Johnson damping and without its three-body term. D4 has one, but its pair terms differ too, since they depend on charges and have other fitted numbers. In the binding between layers, chains or molecules, that difference outweighed the triples in about half of 38 crystals that we compared. For some elements the pairs' strength can change abruptly with the number of neighbours, which put steps of up to 75 meV per atom in the energies of their measured crystals as we scaled the cells. Such steps turned up with Cr, Mn, Fe, Co, Ni, Ge, Mo, Tc, Ru, Pd, In, Sn, W, Re, Tl and Pb, though seldom with some of them."}, "structure": {"cell": {"a": 13.899, "c": 9.269}, "sites": [["Zn", "18f", 0.018, 0.2096, 0.0844], ["Zn", "18f", 0.0227, 0.2148, 0.4185], ["Si", "18f", 0.0161, 0.2117, 0.7503], ["O", "18f", 0.0039, 0.3224, 0.7489], ["O", "18f", 0.0774, 0.2056, 0.8965], ["O", "18f", 0.0828, 0.2083, 0.6066], ["O", "18f", 0.1054, 0.2157, 0.2504]], "relaxed_in": "r²SCAN+D3", "starting_structure": "a measured one from the Crystallography Open Database", "before_relaxation": {"space_group": "R-3", "cell": {"a": 13.948, "c": 9.315}, "sites": [["Zn", "18f", 0.0174, 0.2091, 0.0846], ["Zn", "18f", 0.0231, 0.215, 0.4186], ["Si", "18f", 0.0161, 0.2116, 0.7506], ["O", "18f", 0.0042, 0.322, 0.751], ["O", "18f", 0.0773, 0.2056, 0.8964], ["O", "18f", 0.0836, 0.2092, 0.6074], ["O", "18f", 0.106, 0.2164, 0.2505]]}}, "values": {"volume_Å3_per_atom": 12.31, "density_g_per_cm3": 4.29, "formation_energy_eV_per_atom": -2.27, "band_gap_eV": 3.53, "least_direct_gap_eV": 3.53, "magnetic_order": "none"}, "measured": ["Measured at an unlisted temperature: a = 13.948 Å and c = 9.315 Å (Klaska et al., Acta Crystallographica B, 1978; COD 9007627). The relaxed volume is 1.2% smaller. In the measured cell, the relaxed fractional coordinates put every atom within 0.03 Å of its measured place."], "notes_on_the_results": {"notes": ["Relaxed Zn₂SiO₄: space group R-3, 42 atoms in the primitive cell, 12.31 Å³ per atom, 4.29 g/cm³", "Neighbours: Zn1 and Zn2 have 4 O at 1.93 to 1.97 Å [ZnO₄ tetrahedron, angles 103 to 117°]. Si has 4 O (2 at 1.63 and 2 at 1.64 Å) [SiO₄ tetrahedron]. O1, O2, O3 and O4 have 1 Si at 1.63 to 1.64 Å and 2 Zn at 1.93 to 1.97 Å. The shortest Zn–Si distance is 3.08 Å and Zn–Zn 3.10 Å.", "Formation energy: −2.270 eV per atom, from hcp Zn (space group P6_3/mmc), Si (space group Fd-3m) and O₂ molecules.", "Magnetism: no moments survive from a start with parallel spins.", "Band gap (r²SCAN+D3): 3.53 eV, direct, at Γ."]}, "run_times": {"this_calculation": ["The learned potential PET-MAD, first guess at the structure, which DFT may not use (42 atoms): 16 s on 4 vCPUs (AMD EPYC).", "r²SCAN+D3 single point, 2 runs (42 atoms): 8 s (3×3×3 k-mesh, spin-polarised) and 10 s (100 k-points) on 16 vCPUs (AMD EPYC).", "r²SCAN+D3 relaxation (42 atoms, 3×3×3 k-mesh, 5 steps): 10 s on 16 vCPUs (Intel Xeon).", "r²SCAN+D3 single point with band energies, 2 runs (42 atoms, 3×3×3 k-mesh): 6 s (bands at 3 k-points) and 21 s (bands at 47 k-points) on 16 vCPUs (AMD EPYC).", "s-dftd3, D3 dispersion energies at several volumes (42 atoms): 1 s on 4 vCPUs (AMD EPYC).", "Together these used 16 vCPU-minutes."]}}